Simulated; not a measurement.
{"formula": "NiPtSn2", "space_group": "P-3m1", "property": "optical response and colour of a metal", "method": {"name": "r²SCAN", "program": "dft", "known_error": "In our tests on 21 metals, its reflectance near 633 nm missed the measured one by 4 percentage points in the median, but by 19 to 28 in copper, TiN and AuAl₂, and in an earlier test by 38 in VN."}, "notes": ["The spectrum is that of independent particles, without local fields or spin–orbit coupling. The free electrons' damping isn't calculated, but taken as 0.1 eV. The transitions between bands are smeared by 0.1 eV, and their lifetimes, which would smooth peaks and dips, are left out.", "A reflectance is a flat surface's at normal incidence, and the colour is that of its mirror reflection in daylight. They and ε are means over polarisations. The film is free-standing and has that mean ε, and the sunlight is AM1.5G. The sphere is far smaller than the wavelength, and a value for a range is a mean over photon energy.", "The lowest plasmon is taken as the first energy at which ε₁ rises through zero with an ε₂ under 2, or under 5 if that zero is sharp. The strongest peak of energy loss can lie far higher. Over 8 eV ε₁ often grazes zero, so the plasmon can be many eV wide, and another zero could have counted. Its energy hasn't been tested against measurement."], "values": {"unscreened_plasma_energy_of_free_electrons_eV": 7.11, "least_unscreened_plasma_energy_over_polarisations_eV": 5.26, "polarisation_of_plasmon_and_onset": "across c", "lowest_plasmon_eV": 15.28, "interband_onset_eV": null, "reflectance_percent": {"450 nm": 54, "550 nm": 52, "633 nm": 57, "650 nm": 57}, "permittivity_at_633_nm": {"ε1": -4.6, "ε2": 12}, "interband_ε2": {"0.5 eV": 26, "0.75 eV": 21, "1 eV": 23, "1.25 eV": 24, "1.5 eV": 14, "2 eV": 11, "3 eV": 14, "5 eV": 7.9}, "plasmonic_quality_−ε1/ε2_at_633_nm": 0.38, "colour_CIELAB": {"L*": 78, "a*": 2, "b*": 0, "C*": 2}, "sunlight_absorbed_by_an_opaque_piece_percent": 35, "daylight_through_a_10_nm_film_percent": 32, "width_of_hyperbolic_range_eV": 0.0, "absorption_of_a_small_sphere_in_water_um2_per_um3": {"400 to 700 nm": 16, "700 to 1350 nm": 6.0}, "mean_interband_ε2_from_800_to_2500_nm": 21}, "structure": {"cell": {"a": 4.049, "c": 5.244}, "sites": [["Ni", "1a", 0, 0, 0], ["Pt", "1b", 0, 0, 0.5], ["Sn", "2d", "1/3", "2/3", 0.2315]], "relaxed_in": "r²SCAN", "starting_structure": "a guess, made by putting other elements into another crystal's structure, and relaxing or resizing it with learned potentials"}, "ground_state": {"method": "r²SCAN", "program": "dft", "energy_above_hull_meV_per_atom": 0, "magnetic_order": "none"}, "notes_on_the_results": {"notes": ["The free electrons' plasma energy is 7.11 eV (7.9 across c and 5.3 along c). The plasmon is given for light polarised across c, where the crystal conducts best. With the transitions between bands, the lowest plasmon lies at 15.28 eV, where that polarisation's ε₁ rises through zero and ε₂, with the free electrons' part, is 0.91.", "Up to 8 eV, the mean ε₂ of the transitions between bands has local peaks of 25 at 1.1 eV and 15 at 2.5 eV. For light polarised across c, the ε₂ of the transitions between bands is already over 1 at 0.3 eV, the lowest energy that is looked at, so no onset is given. A clear window, in which it stays under 1 just above the plasmon, is looked for only where the plasmon lies under 5 eV.", "At 633 nm, by axis, ε is −11 + 14i across c and 8.5 + 8.9i along c. Depending on the polarisation, it reflects 67% across c and 35% along c, a contrast of 33 points by the unrounded values.", "Between 0.5 and 5 eV, a small sphere of it in water absorbs with its most prominent peak at 1.32 eV, where its cross-section for each volume is 9.8 μm² per μm³ and ε is −3.3 + 5.7i for the polarisation that absorbs most. By 5 eV that cross-section has risen further, to 70. The sphere's plasmon needs ε₁ near −3.5 and a small ε₂.", "From 1.41 eV to 3.61 eV, ε₁ is negative for one polarisation and positive for another. But to count as hyperbolic it has to be larger in size than ε₂ in both, and no such range is 0.05 eV wide. Within that stretch it comes nearest at 1.90 eV, where ε is −12 + 14i across c and 7.7 + 8.6i along c."]}, "run_times": {"this_property": ["r²SCAN single point with independent-particle optics (4 atoms, 972 k-points, 33 empty bands): 11 min on 4 vCPUs (AMD EPYC)."]}}